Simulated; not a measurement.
{"formula": "Ca2Bi2Se5", "space_group": "P-3m1", "property": "point defect", "of": {"defect": "Li on Ca's site"}, "method": {"name": "DD-RSH-CAM supercell at one k-point, with the atoms held where r²SCAN+rVV10 left them after a search in PBEsol, and corrected for its size", "program": "VASP 6.6.1, with our DFT code for the band gap and the permittivities, and pydefect 0.10.1 for the correction", "known_error": "Four deep acceptors' levels were 0.4 to 1.2 eV deeper than measured."}, "notes": ["Charges from +1 to −1 were calculated, in a supercell of 63 atoms whose images lie 11.0 Å apart. There, at one mean-value k-point, away from Γ, VASP relaxed eight defect structures with PBEsol, and then, with r²SCAN+rVV10, the best at each charge that the defect held. A relaxation stops, often at its first step in the second functional, once it is predicted to gain under 4 meV more in the first or 8 meV in the second, and that gain is counted. One that runs out of steps may have up to 50 meV left. The size correction (after Kumagai and Oba) uses a static permittivity of 12 to 37 by axis.", "Only the nearest neighbours are listed, so longer bonds may be left out.", "A shallow level's depth isn't the hybrid's own, since the model takes its mass and permittivity from the study in r²SCAN.", "The remaining notes are on the crystal's structure and ground state.", "The ground state's two gaps alone don't show whether spin–orbit coupling has inverted the bands.", "Without spin–orbit coupling, the gap in r²SCAN+rVV10 of a compound of Pb, Bi or Po can be far wider than the real one, as it is in PbTe and Bi₂Te₃.", "With spin–orbit coupling a gap in r²SCAN+rVV10 is usually too narrow, unless the bands are inverted, so it needn't be nearer the real one than the gap without."], "caution": "Some of these results are doubtful; see the notes after them.", "values": {"host_band_gap_eV": 1.53, "stable_charges": [0, -1], "transition_levels": [{"charges": "0/-1", "above_valence_band_eV": 0.01, "below_conduction_band_eV": 1.51, "kind": "shallow acceptor"}]}, "structure": {"cell": {"a": 4.163, "c": 16.638}, "sites": [["Ca", "2d", "1/3", "2/3", 0.1027], ["Bi", "2c", 0, 0, 0.3227], ["Se", "1a", 0, 0, 0], ["Se", "2d", "1/3", "2/3", 0.4147], ["Se", "2d", "1/3", "2/3", 0.7955]], "relaxed_in": "r²SCAN+rVV10", "starting_structure": "a calculated one, made by putting other elements into a structure from the Materials Project or the Crystallography Open Database and relaxing it with the learned potential PET-OMat"}, "ground_state": {"method": "r²SCAN+rVV10", "program": "our DFT code", "energy_above_hull_meV_per_atom": 15, "magnetic_order": "none"}, "notes_on_the_results": {"notes": ["VASP then ran DD-RSH-CAM on two of the defect's structures and on the perfect cell, with the atoms held. Those are the states that were stable in r²SCAN or might become so, and the hybrid hasn't tested any other charge. The valence-band top is the perfect cell's highest level, moved by r²SCAN's step from its k-point to the true top, and the gap of 1.5 eV is DD-RSH-CAM's by our DFT code. These values leave out spin–orbit coupling, which narrows the ground state's gap by 0.69 eV. DD-RSH-CAM's share of exact exchange falls from 100% at short range to 11% at long range, which is the inverse of the crystal's electronic permittivity, and is half way between at 0.4 Å.", "As the Fermi level rises through the gap, the defect's charge goes from 0 to −1. (0/−1) is shallow: no deeper state of its hole was found, and a hydrogen-like model with a calculated band mass of 0.59 free-electron masses binds it by roughly 0.013 eV. No positive state was found to be stable in the gap.", "Counting from the valence-band top, the study from r²SCAN+rVV10's energies, in HSE06's gap of 1.4 eV, has (0/−1) shallow, about 0.013 eV from the valence-band top by a hydrogen-like model.", "At a charge of −1, it has 6 Se at 2.91 to 2.97 Å, where Ca had 6 Se at 2.94 Å.", "In DD-RSH-CAM some of the charge is in a band at a charge of 0, so that state is left out.", "These further numbers aren't settled. A state at a charge of 0 isn't counted, since some of the charge is in a band. If it is counted, then by DD-RSH-CAM's own states, at 0 and −1, (0/−1) lies 0.00 eV above the valence-band top. The energy of so spread a hole depends on the cell. At its one k-point, the perfect crystal's highest filled level lies 0.20 eV below the valence-band top, and the hole gains up to 0.17 eV by exchange with itself."]}, "run_times": {"this_property": ["Our DFT code, r²SCAN DFPT permittivity and Born charges with their ground state (9 atoms, 144 k-points, further k-points of its own for the field's response): 68 s on 4 vCPUs (Intel Xeon 6975P-C).", "Our DFT code, RPA@r²SCAN dielectric matrix at one q-point with its ground state (9 atoms, 4 k-points, 1,042 empty bands, 150 eV screening cutoff): 23 s on 16 vCPUs (Intel Xeon).", "Our DFT code, DD-RSH-CAM single point (9 atoms, 98 k-points): 2.3 min on 16 vCPUs (Intel Xeon).", "Our DFT code, r²SCAN single point, 2 runs (9 atoms): 6 s (36 k-points) and 13 s (225 k-points) on 4 vCPUs (AMD EPYC).", "Our DFT code, r²SCAN single point with band energies, 2 runs (9 atoms, 36 k-points): 7 s (bands at 5 k-points) and 18 s (bands at 59 k-points) on 4 vCPUs (AMD EPYC).", "Our DFT code, HSE06 single point (9 atoms, 98 k-points): 47 s on 16 vCPUs (AMD EPYC).", "Our DFT code, r²SCAN single point with band energies (9 atoms, 98 k-points, bands at 4 k-points): 9 s on 4 vCPUs (AMD EPYC).", "Our DFT code, r²SCAN DFPT Γ-point phonons, permittivity and Born charges with their ground state (9 atoms, 144 k-points, further k-points of its own for the field's response): 55 s on 16 vCPUs (AMD EPYC).", "pydefect, finite-size charge corrections, 9 runs: 2 to 3 s each on 4 vCPUs (AMD EPYC), summing to 26 s.", "Its runs, timed or not, include those on the perfect crystal, and the semilocal search for the defect's structures."]}}